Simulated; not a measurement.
{"formula": "HgPbP14", "space_group": "Pnma", "property": "doping limits", "method": {"name": "r²SCAN supercells of the charged native defects, at one k-point, corrected for their size, and set against HSE06's band edges", "program": "VASP 6.6.1, with our DFT code for the band edges and the permittivity, and pydefect 0.10.1 for the correction", "known_error": "Where two crystals' limits differed by 0.75 eV or more, the one with the lower value had reached the higher measured carrier density in 26 of 26 p-type pairs, mostly against three oxides, and 36 of 47 n-type ones, and in wide gaps the limits can be too hopeful by 0.7 eV or more."}, "notes": ["A limit is the Fermi level at which the first of these native defects costs nothing, and says nothing of whether a dopant dissolves or is shallow."], "caution": "The crystal's structure or ground state is in some doubt; see the notes after the results.", "structure": {"cell": {"a": 13.229, "b": 9.874, "c": 11.041}, "sites": [["Hg", "4c", 0.1851, 0.25, -0.0004], ["Pb", "4c", 0.3256, 0.25, 0.5917], ["P", "4c", 0.0279, 0.25, 0.8395], ["P", "4c", 0.0887, 0.25, 0.3936], ["P", "4c", 0.3276, 0.25, 0.8464], ["P", "4c", 0.4502, 0.25, 0.2233], ["P", "8d", 0.0249, 0.5766, 0.8472], ["P", "8d", 0.0799, 0.5784, 0.4107], ["P", "8d", 0.0598, 0.0831, 0.7128], ["P", "8d", 0.1387, 0.0484, 0.1357], ["P", "8d", 0.1788, 0.0771, 0.326]], "relaxed_in": "r²SCAN", "starting_structure": "a measured one from the Crystallography Open Database"}, "values": {"host_band_gap_eV": 2.04, "p_type_limit_above_valence_band_eV": null, "n_type_limit_below_conduction_band_eV": 0.35, "growth_for_these_limits": "the best for each doping"}, "ground_state": {"method": "r²SCAN", "program": "our DFT code", "energy_above_hull_meV_per_atom": 0, "magnetic_order": "none"}, "notes_on_the_results": {"notes": ["The limits are from vacancies of Hg, Pb and P; interstitial Hg, Pb and P; the antisites Hg on Pb, Hg on P, Pb on Hg, Pb on P, P on Hg and P on Pb. Of the sites of P, only three were calculated. Net charges are in brackets, with any spin. The elements' usual charges are no guide here, so each is taken with its electrons paired at growing charges of both signs, up to one that is too great for it, and beyond 4 only as far as its ions' full charges lead. Unpaired electrons are tried where one of those states has a level for them. A listed state needn't be the defect's stable one anywhere in the gap, and at a high charge may include carriers that the host traps beside it. A defect that rebuilds its bonds in a way that wasn't calculated may cost less, which would make a limit too hopeful. The supercell has 64 atoms, and its images lie 9.9 Å apart. There, at one mean-value k-point, away from Γ, VASP relaxed 184 defect structures with PBEsol, and then, with r²SCAN, each defect's best at each charge that it held. A relaxation stops, often at its first step in the second functional, once it is predicted to gain under 4 meV more in the first or 8 meV in the second, and that gain is counted. One that runs out of steps may have up to 50 meV left. The size correction (after Kumagai and Oba) uses a static permittivity of 11.0 to 18.9 by axis.", "Aligned by the mean electrostatic potential, HSE06's valence-band top lies 0.27 eV below r²SCAN's, and its conduction-band bottom 0.19 eV above r²SCAN's, whose gap is 1.59 eV with the supercell's settings. These values leave out spin–orbit coupling, which narrows the ground state's gap by 0.03 eV. The chemical potentials are bounded by the crystal's competing phases, calculated in our DFT code with r²SCAN at 0 K. Any lower form of its own formula is ignored.", "p-type limit: not settled, since the whole cell rearranged around Pb on Hg (4+) and Pb on P (5+), which might pin first. The structures that did settle put it at 0.18 eV or more, counted from the valence-band top into the gap. With the Fermi level at that value, Pb on Hg (2+) and P on Pb (+) cost nothing. This is with chemical potentials, counted from the elements at 0 K, of 0.00 eV for Hg, −0.47 eV for Pb and −0.03 eV for P, in equilibrium with elemental Hg.", "In that growth, with the Fermi level at the valence-band top, the formation energies, in the order in which the donors would pin it, are −0.36 eV for Pb on Hg (2+), −0.18 eV for P on Pb (+), −0.31 eV for interstitial Hg (2+), 0.21 eV for interstitial Pb (2+), 1.13 eV for Pb on P (3+), 1.15 eV for P on Hg (3+), 0.93 eV for Pb on P (2+, spin 1/2), 1.44 eV for interstitial P (3+), 0.97 eV for interstitial P (2+, spin 1/2), 0.48 eV for the P vacancy (+), 0.55 eV for interstitial Hg (+, spin 1/2), 0.72 eV for Hg on P (+), 0.82 eV for Pb on P (+), 0.89 eV for P on Hg (+), 1.10 eV for interstitial P (+), 1.11 eV for Hg on Pb (+, spin 1/2) and 1.37 eV for interstitial Pb (+, spin 1/2). Where a defect costs more at a greater charge, by these energies it never takes that charge with the Fermi level in the gap. Pb on Hg (2+) has 4 P at 2.73 to 3.23 Å, where Hg had 4 P at 2.53 to 2.73 Å, and one P atom has moved 0.8 Å away from the defect's site.", "n-type limit: 0.35 eV, counted from the conduction-band bottom into the gap. With the Fermi level there, the Hg vacancy (2−) costs nothing. This is in the growth that favours n-type doping most, with chemical potentials, counted from the elements at 0 K, of 0.00 eV for Hg, 0.00 eV for Pb and −0.07 eV for P, in equilibrium with elemental Hg and elemental Pb.", "In that growth, with the Fermi level at the conduction-band bottom, the formation energies, in the order in which the acceptors would pin it, are −0.69 eV for the Hg vacancy (2−), −0.16 eV for Pb on P (−), −0.19 eV for the Pb vacancy (2−), 0.07 eV for Hg on Pb (2−), 0.20 eV for the P vacancy (3−), 0.29 eV for the P vacancy (2−, spin 1/2), 0.93 eV for Hg on P (3−), 0.70 eV for Hg on P (2−, spin 1/2), 0.61 eV for P on Hg (−), 1.85 eV for P on Pb (3−), 0.64 eV for the P vacancy (−), 0.66 eV for Hg on P (−), 0.80 eV for the Hg vacancy (−, spin 1/2), 0.81 eV for Hg on Pb (−, spin 1/2), 1.66 eV for interstitial Hg (2−), 0.86 eV for interstitial P (−), 1.03 eV for the Pb vacancy (−, spin 1/2), 1.17 eV for P on Pb (−), 2.95 eV for interstitial Pb (2−) and 2.48 eV for interstitial Pb (−, spin 1/2). Where a defect costs more at a greater charge, by these energies it never takes that charge with the Fermi level in the gap. Around the Hg vacancy (2−), its 4 nearest P (at first 2.53 to 2.73 Å away) move about 0.1 Å inwards.", "The Hg vacancy (2+), the Hg vacancy (+), the Pb vacancy (2+), the P vacancy (3+), the P vacancy (2+), interstitial Hg (4+), interstitial Hg (3+), interstitial Pb (4+), Hg on Pb (2+), Hg on P (3+), Hg on P (2+), Pb on P (7+), P on Hg (2+) and P on Pb (3+) are left out, since each doesn't hold that charge here, and takes electrons from the valence band or from distant atoms. The Hg vacancy (4−), the Hg vacancy (3−), the Pb vacancy (4−), the Pb vacancy (3−), interstitial Hg (4−), interstitial Hg (−), interstitial Hg (3−), interstitial Pb (4−), interstitial Pb (3−), interstitial P (3−), interstitial P (2−), Hg on Pb (4−), Hg on Pb (3−), Pb on Hg (2−), Pb on Hg (4−), Pb on Hg (−), Pb on Hg (3−), Pb on P (3−), Pb on P (2−), P on Hg (3−), P on Hg (2−), P on Pb (5−), P on Pb (2−) and P on Pb (4−) are left out, since each doesn't hold that charge here, and gives electrons to the conduction band or to distant atoms. Whether a defect holds a charge was tested only in PBEsol or r²SCAN, so a state that is left out might be held with the Fermi level between r²SCAN's band edge and HSE06's. A hole or an electron in a wide orbital that is made of a band's own states is taken to move with that band's edge from r²SCAN to HSE06. The formation energies above include that change, which is 0.53 eV for interstitial P (3+), 0.27 eV for Hg on Pb (+, spin 1/2), 0.53 eV for Pb on P (3+), 0.27 eV for Pb on P (2+, spin 1/2), 0.53 eV for P on Hg (3+), 0.27 eV for the Hg vacancy (−, spin 1/2), 0.37 eV for interstitial Hg (2−), 0.74 eV for interstitial Pb (2−), 0.37 eV for interstitial Pb (−, spin 1/2), 0.37 eV for Hg on P (3−) and 0.37 eV for P on Pb (3−).", "The remaining notes are on the crystal's structure and ground state.", "The crystal's relaxation moved far from the starting structure.", "Its volume ends 6% larger than in the measured structure from which it began, which is beyond the usual error.", "Spin–orbit coupling narrows the gap in r²SCAN little, if at all. In our tests on such compounds of Pb, Bi or Po, that gap was typically 20 to 30% narrower than HSE06's, which may itself be too wide."]}, "run_times": {"this_property": ["Our DFT code, r²SCAN single point (64 atoms, 8 k-points): 16 s on 16 vCPUs (AMD EPYC).", "Our DFT code, HSE06 single point with band energies (64 atoms, 4 k-points, bands at 2 k-points): 8.0 min on 32 vCPUs (AMD EPYC).", "Our DFT code, r²SCAN single point with band energies (64 atoms, 3×3×3 k-mesh, bands at 4 k-points): 22 s on 16 vCPUs (AMD EPYC).", "Our DFT code, r²SCAN DFPT Γ-point phonons, permittivity and Born charges with their ground state (64 atoms, 18 k-points, further k-points of its own for the field's response): 14 min on 16 vCPUs (AMD EPYC).", "pydefect, finite-size charge corrections, 222 runs: 1 to 4 s each on 4 vCPUs, summing to 8.9 min.", "Its runs, timed or not, include those on the perfect crystal, and any on an element, but not those behind its hull of competing phases."]}}